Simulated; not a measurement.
{"formula": "Zr4Pt2In5", "space_group": "P2/m", "property": "orbital make-up of the electronic states", "method": {"name": "r²SCAN, with Löwdin's projections of the states", "program": "our DFT code", "known_error": "In our tests on 61 crystals, our DFT code and VASP agreed within 0.05 eV on a centre and 1 point on a share nine times in ten, but another choice of orbitals often changes a share by 10 to 60% of itself, and typically moves a centre by 0.1 eV, or by 0.3 for an early metal's d and 0.7 for a metal's p."}, "notes": ["Our DFT code projects the states on free atoms' orbitals, made orthogonal by Löwdin's method, and our own script averages over energy, so counts and shares are approximate.", "A shell's centre is the mean energy of the middle 80% of its filled states, over all its element's atoms, and its marks are the means around their 10% and 90% points. Its count includes its share of the bonds, so a formally empty shell has one too.", "Energies are from the Fermi level, and states are counted down to −12 eV, or −17 for Zr 4d, In 5s and In 5p. A shell may have gaps between its marks, so its centre is a mean and needn't be a level. Weight in a distant band can pull a mark far out, and the centre too.", "Densities of states are of both spins, and are converged to about 5%, except beside narrow peaks and in dips. Those at the Fermi level are averaged over about 0.1 eV, so beside a steep edge they take in its tail.", "The rest of the states lies in shells that aren't named, such as most elements' outer s, or in no orbital, as between the atoms. Most metals' empty p shells aren't projected on, so their neighbours' counts and shares take in part of that weight.", "These states are calculated without spin–orbit coupling, which would split In 5p and Pt 5d."], "values": {"filled_shells": {"Zr 4d": {"electrons_per_atom": 3.0, "centre_eV": -2.4, "lower_mark_eV": -5.8, "upper_mark_eV": -0.4}, "Pt 5d": {"electrons_per_atom": 8.8, "centre_eV": -4.29, "lower_mark_eV": -5.7, "upper_mark_eV": -2.6}, "In 5s": {"electrons_per_atom": 1.1, "centre_eV": -6.02, "lower_mark_eV": -8.5, "upper_mark_eV": -2.5}, "In 5p": {"electrons_per_atom": 2.2, "centre_eV": -3.0, "lower_mark_eV": -6.9, "upper_mark_eV": -0.8}}, "states_at_the_fermi_level_per_eV_per_atom": 0.47, "mean_states_per_eV_per_atom_in_ranges_from_the_fermi_level": {"−1.5 to 0 eV": 0.57, "−0.3 to 0 eV": 0.43, "0 to 0.3 eV": 0.52, "0 to 1.5 eV": 0.66}, "shares_at_the_fermi_level_percent": {"Zr 4d": 62, "In 5p": 18, "Pt 5d": 9, "In 5s": 4, "the rest": 6}, "states_at_the_fermi_level_per_eV_per_atom_of_its_element": {"Zr 4d": 0.8, "Pt 5d": 0.24, "In 5s": 0.038, "In 5p": 0.19}}, "structure": {"cell": {"a": 7.537, "b": 3.344, "c": 9.366, "beta": 94.39}, "sites": [["Zr", "2m", 0.2735, 0, 0.5627], ["Zr", "2m", 0.3168, 0, 0.1396], ["Pt", "2n", 0.4235, 0.5, 0.3627], ["In", "1b", 0, 0.5, 0], ["In", "2n", 0.0398, 0.5, 0.3248], ["In", "2n", 0.3353, 0.5, 0.8563]], "relaxed_in": "r²SCAN", "starting_structure": "a calculated one, made by putting other elements into a structure from the Materials Project or the Crystallography Open Database and relaxing it with the learned potential PET-OMat"}, "ground_state": {"method": "r²SCAN", "program": "our DFT code", "energy_above_hull_meV_per_atom": 47, "magnetic_order": "none"}, "notes_on_the_results": {"notes": ["Within 1.5 eV of the Fermi level the density of states, per eV and atom and averaged over about 0.1 eV, is highest (1.22) at +1.45 eV. Within 1.5 eV of the Fermi level it is lowest (0.40) at +0.65 eV."]}, "run_times": {"this_property": ["Our DFT code, r²SCAN single point with density of states (11 atoms, 220 k-points, 1,260-point k-mesh for the density of states): 41 s on 16 vCPUs (AMD EPYC)."]}}